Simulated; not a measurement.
{"property": "capture of carriers at a defect's level", "host": "β-Ga₂O₃", "formula": "Ga2O3", "space_group": "C2/m", "defect": "Be on a site of Ga", "symbol": "Be_Ga", "level": "(0/-1)", "lies_on": "site 1 of Ga's 2 kinds (4 O at a mean 1.84 Å in the crystal)", "series": ["Capture at the levels of Be_Ga in β-Ga₂O₃", "Capture at the (0/-1) level of Be_Ga in β-Ga₂O₃, alone and with a neighbouring defect", "Capture at the (0/-1) level of defects on a site of Ga in β-Ga₂O₃", "Capture at the (0/-1) level of Be on a cation's site, in several hosts"], "method": "Every value is calculated by DFT, and not measured, in our plane-wave PAW DFT code. Each is under its method's name: the screened hybrid HSE06; DD-r²SCAN, which is r²SCAN with a share of 1/ε∞ = 0.265 of unscreened exact exchange; the middle-range hybrid HISS; or plain r²SCAN, whose gap is too narrow. The cell has 170 sites, on r²SCAN's lattice, with one mean-value k-point and smooth cutoffs centred on 510 eV (HSE06 and HISS) and 540 eV (DD-r²SCAN and r²SCAN). Each charge's start came from a search of many sites, shapes and spins in r²SCAN and HSE06, on an earlier build. HSE06 relaxed those starts. To find two states that a downhill path joins, one charge's structure is then given the other charge and relaxed. Each method relaxed both states at those spins, and followed each along the line through the minima, with closed shells kept unpolarised. Lower electronic states were searched for at both minima's structures, and not at the other points. The points take a looser SCF tolerance than the default, which moved a test's energy by under 0.2 meV. Where the carrier leaves its orbital on the defect, the difference of the two curves is extended as a straight line. Levels have Kumagai and Oba's correction (Phys. Rev. B 89, 195205), and count from that method's own band edges. The ions beyond the cell are added, as a second vibration that a point charge displaces, to the relaxation energies, Huang–Rhys factors, light, barriers and cross-sections. Cross-sections follow Alkauskas, Yan and Van de Walle (Phys. Rev. B 90, 075202), on each method's anharmonic curves. All take HSE06's electron–phonon coupling with the bands within 26 meV of the edge, uncorrected for the cell's charge, and a point charge's Sommerfeld factor at HSE06's harmonic mean mass. That analysis is by our own code. There is no spin–orbit coupling, dispersion term, vibrational entropy or narrowing of the gap by vibrations.", "lab_check": {"result": "This kind missed most of the marks that were set before it was compared with measurements. Only its levels passed. The figures are HSE06's, mostly for Si, Ge and GaN, and no gate oxide or silicon nitride was checked.", "levels": "Passed in HSE06 and DD-r²SCAN, and missed in the other two. 55 of 57 were found, and missed by 0.13 eV on average (10% of the gap), and by up to 0.67. DD-r²SCAN's missed by 0.13, HISS's by 0.18 and r²SCAN's by 0.28. Differences within a host missed by 0.14 eV, which is 90% of their mean size, though those over 0.2 eV had the right sign in 93% of pairs. The only three in oxides (Ga₂O₃ and ZnO) were all about 0.4 eV too shallow (34 to 71% of their depth). HSE06's gaps of GaN and AlN are 8% too narrow, and the other hybrids' 5 to 16% too wide. Oxides' gaps may be further off.", "relaxation_energies": "Missed. 20 were too large by 0.17 eV on average (53% of the measured mean), as an offset and not a factor, and the other hybrids' were larger still. In GaN about 0.07 eV of that comes from how the measured ones are defined. Changes within a host were good to 28%, and those over 0.1 eV had the right sign in 96% of pairs. Ten phonon energies were 37% too low, largely as they leave out the ions beyond the cell.", "light": "Missed. All 16 energies were too low, by 0.45 eV on average (17%; DD-r²SCAN's missed by 12% and HISS's by 11%) and by up to 1.3 in ZnO, though changes over 0.2 eV within a host all had the right sign. Ten widths in GaN were within 11% on average, but their order was unreliable.", "cross_sections": "Missed badly. 30 of 44 got a value. The 16 that release under three times their relaxation energy were off by a median factor of 10, and by up to 10⁵. The other 14 were off by a median factor of about 6,000, and by up to 10¹⁰ or more, nearly all too low, as were all 7 at attractive centres.", "barriers": "Missed. The cross-sections' own had a value for only 11, which missed by 0.02 eV on average, or as much as their size. Of the 16 classical barriers on the curves, 8 were under 0.1 eV, and the rest were 0.12 to 2.3 eV. So a high barrier or a small cross-section here doesn't show that the real capture is slow."}, "known_error": "A random sample, of 69 levels of 25 defects, was repeated in HSE06 in a cell about twice as large, at one k-point. In gaps over 2 eV the levels moved by 0.3% of the gap on average, the relaxation energies by 1.5% of their mean and the barriers by 5% of theirs. In narrower gaps those were 1.3%, 7% and 27%, the last mostly in a few cases. Cross-sections typically moved under twofold, but at worst by over 10⁵ (in Ge). By the later, fuller set of those repeats, about one in nine distances between the minima, and one in seven Huang–Rhys factors, moved by 10% or more. Searching 26 crossings in all coordinates changed their barriers by about 20% of their mean, and lowered 5 by over 0.1 eV. In a small cell, VASP's HSE06 repeated 172 sums of the two relaxation energies to 0.3% of their mean in the wider gaps, and to 0.5% in the narrower. In one more it ended in another electronic state, and was 55% higher. A barrier that rests on an extended curve is rough. Searching 61 defects again, with three times the random moves, found a lower state at 7 of their 183 stable charges (4%).", "definitions": "Q is the mass-weighted distance along the straight line from the higher charge's minimum (x = 0) to the lower's (x = 1). A charge's relaxation energy is its energy at the other's structure above its own minimum. Its phonon energy is from the cell's curvature along Q about that minimum, and its Huang–Rhys factor counts the phonons in its relaxation. A barrier on the curves is the least classical energy at which the two states meet, with the carrier at its band's edge. Tunnelling or a crossing off the line can make a real activation energy far lower, and a repulsive centre's field adds to it. Marcus's is (released − λ)²/4λ, for the mean relaxation energy λ, where the two are within twofold. A capture is inverted if it releases more than the final charge's relaxation energy. Light's energies are vertical ones, between the level and that band's edge. They're given where they lie in the gap and both charges keep the carrier on the defect, and don't show that it glows. A width is at half height, for a Gaussian. It takes one vibration along the line for all those in the cell, and so is narrower than they would give wherever soft and stiff ones both take part. A cross-section is for direct capture by many phonons alone, into one final structure, and is the coefficient over √(3kT/m), with the density-of-states mass. It leaves out capture through excited or hydrogen-like states, other vibrations, Auger capture and light, so a real one can be far larger. The carrier is taken to be in its band, though many oxides trap holes by themselves. A host's atom between the sites, with an empty site beside it, has sometimes just swung aside by about 1 Å, with its bonds whole. A small v is a vacancy.", "notes_with_values_in_HSE06_unless_they_name_another_method": ["In this host HSE06 traps a hole with no defect, about 0.24 eV from its band's edge. So a defect binds one only by as much as its level is deeper than that.", "Some of these results are doubtful; see the notes after them."], "band_gap_eV": {"HSE06": 4.21, "DD-r²SCAN": 5.54, "HISS": 5.39, "r²SCAN": 3.02}, "level_above_valence_band_eV": {"HSE06": 1.2, "DD-r²SCAN": 2.04, "HISS": 1.88, "r²SCAN": 0.4}, "distance_between_the_minima_u½Å": {"HSE06": 2.72, "DD-r²SCAN": 2.96, "HISS": 3.06, "r²SCAN": 2.12}, "longest_move_of_an_atom_Å": {"HSE06": 0.32, "DD-r²SCAN": 0.4, "HISS": 0.39, "r²SCAN": 0.23}, "part_of_each_relaxation_energy_from_ions_beyond_the_cell_eV": 0.3, "states": [{"charge": 0, "net_spin_μB": 1, "structure_in_HSE06": "One Be lies 0.32 Å from a 4-fold site of Ga, with 4 O at 1.60 to 1.99 Å.", "relaxation_is_a_rough_one_from_an_extended_curve_in": "r²SCAN", "relaxation_energy_eV": {"HSE06": 1.15, "DD-r²SCAN": 1.57, "HISS": 1.72, "r²SCAN": 0.7}, "phonon_energy_meV": {"HSE06": 36, "DD-r²SCAN": 36, "HISS": 36, "r²SCAN": 30}, "Huang_Rhys_factor": {"HSE06": 28.0, "DD-r²SCAN": 39.0, "HISS": 43.0, "r²SCAN": 17.0}}, {"charge": -1, "net_spin_μB": 0, "structure_in_HSE06": "One Be lies on a 4-fold site of Ga, with 4 O at 1.64 to 1.85 Å.", "relaxation_energy_eV": {"HSE06": 1.59, "DD-r²SCAN": 1.73, "HISS": 1.8, "r²SCAN": 1.18}, "phonon_energy_meV": {"HSE06": 42, "DD-r²SCAN": 43, "HISS": 43, "r²SCAN": 43}, "Huang_Rhys_factor": {"HSE06": 34.0, "DD-r²SCAN": 37.0, "HISS": 39.0, "r²SCAN": 24.0}}], "electron_capture": {"reaction": "Be_Ga(0) + e⁻ → Be_Ga(-1)", "centre": "neutral", "energy_released_eV": {"HSE06": 3.01, "DD-r²SCAN": 3.5, "HISS": 3.51, "r²SCAN": 2.62}, "Marcus's_barrier_eV": {"HSE06": 0.49, "DD-r²SCAN": 0.51, "HISS": 0.44, "r²SCAN": 0.75}, "emitted_light_eV": {"HSE06": 1.41, "DD-r²SCAN": 1.76, "HISS": 1.72, "r²SCAN": 1.44}, "its_width_at_0_K_eV": {"HSE06": 0.62, "DD-r²SCAN": 0.62, "HISS": 0.62, "r²SCAN": 0.61}, "absorbed_light_that_frees_the_carrier_eV": {"HSE06": 4.15, "DD-r²SCAN": 5.07, "HISS": 5.23}, "direct_multiphonon_cross_section_at_300_K_cm²": {"HSE06": 1.4e-20, "DD-r²SCAN": 1.4e-22, "HISS": 3.8e-22, "r²SCAN": 1.2e-20}, "its_range_among_the_hybrids_in_decades": 2.0, "in_HSE06": {"coupling_eV_per_u½Å": 0.011, "coupling_taken_at": "Be_Ga(0)", "Sommerfeld_factor_at_300_K": 1.0, "coefficient_at_300_K_cm³_per_s": 3.2e-13, "cross_section_cm²": {"150 K": 2.4e-21, "450 K": 7.1e-20}, "its_activation_energy_near_300_K_eV": 0.1}}, "hole_capture": {"reaction": "Be_Ga(-1) + h⁺ → Be_Ga(0)", "centre": "attractive", "energy_released_eV": {"HSE06": 1.2, "DD-r²SCAN": 2.04, "HISS": 1.88, "r²SCAN": 0.4}, "barrier_rests_on_an_extended_curve_in": "HSE06, DD-r²SCAN, HISS and r²SCAN", "barrier_on_the_curves_eV": {"HSE06": 0.0, "DD-r²SCAN": 0.03, "HISS": 0.01, "r²SCAN": 0.04}, "Marcus's_barrier_eV": {"HSE06": 0.01, "DD-r²SCAN": 0.02, "HISS": 0.0, "r²SCAN": 0.08}, "emitted_light_eV": {"HSE06": 0.05, "DD-r²SCAN": 0.47, "HISS": 0.16}, "absorbed_light_that_frees_the_carrier_eV": {"HSE06": 2.79, "DD-r²SCAN": 3.78, "HISS": 3.67, "r²SCAN": 1.58}, "doubts_on_the_cross_section": "A value over 1.1e-14 cm² passes what s-wave scattering allows at 300 K, so it only shows that the capture is very fast.", "direct_multiphonon_cross_section_at_300_K_cm²": {"HSE06": 2e-12, "DD-r²SCAN": 9.9e-13, "HISS": 2.2e-12, "r²SCAN": 4.6e-13}, "its_range_among_the_hybrids_in_decades": 0.3, "in_HSE06": {"coupling_eV_per_u½Å": 0.049, "coupling_taken_at": "Be_Ga(0)", "Sommerfeld_factor_at_300_K": 28.0, "coefficient_at_300_K_cm³_per_s": 1.2e-05, "cross_section_cm²": {"150 K": 4.6e-12, "450 K": 1.2e-12}, "its_activation_energy_near_300_K_eV": -0.03}}, "agreement_between_methods": {"the_level_lies": {"in the gap's lower half": "HSE06, DD-r²SCAN, HISS and r²SCAN"}, "the_lower_barrier_on_the_curves_is": {"the hole's": "HSE06, DD-r²SCAN, HISS and r²SCAN"}, "the_electron's_capture_is": {"inverted": "HSE06, DD-r²SCAN, HISS and r²SCAN"}, "the_hole's_capture_is": {"inverted": "HSE06, DD-r²SCAN and HISS", "not inverted": "r²SCAN"}, "range_of_λ_among_the_hybrids_as_percent_of_its_mean": 24}, "atoms_in_HSE06": {"orbital_that_takes_the_carrier": "By Löwdin's projections at x = 0.5 and one k-point, which can make like atoms differ, it has 76% on O4 (mostly p), and 2% on the half of the atoms that is furthest from the defect.", "bonds_and_near_distances_that_change_most_Å_from_0_to_-1": ["O4–Be1 1.988 → 1.675", "O3–Be1 1.647 → 1.850", "Ga2–O7 2.024 → 2.205", "Ga1–O6 2.023 → 2.203", "O4–Ga2 2.084 → 1.911", "Ga1–O4 2.083 → 1.911"], "columns": "atom | place at x = 0, in Å from the defect's middle | move to x = 1, in Å | moments at x = 0 and 1, in μB | Bader charges likewise", "nearest_atoms": ["Be1 | 0.00 0.00 0.00 | 0.00 0.00 -0.33 | 0.01 0.00 | 1.76 1.76", "O1 | 0.84 -1.36 -0.01 | 0.01 -0.01 -0.03 | 0.02 0.00 | -1.44 -1.44", "O2 | 0.84 1.36 0.00 | 0.01 0.01 -0.03 | 0.02 0.00 | -1.44 -1.44", "O3 | -1.33 0.00 0.97 | -0.02 0.00 -0.04 | 0.00 0.00 | -1.47 -1.42", "O4 | -0.45 0.00 -1.94 | -0.02 0.00 0.00 | 0.86 0.00 | -0.80 -1.45", "O5 | 0.34 -1.53 2.75 | 0.00 0.00 -0.01 | 0.00 0.00 | -1.34 -1.34", "Ga1 | -0.18 -1.57 -3.28 | -0.03 0.10 0.15 | 0.01 0.00 | 2.04 2.03", "Ga2 | -0.18 1.57 -3.28 | -0.03 -0.10 0.15 | 0.01 0.00 | 2.04 2.03", "O6 | -0.03 -3.04 -4.66 | -0.01 -0.01 0.01 | 0.00 0.00 | -1.35 -1.35", "O7 | -0.04 3.04 -4.66 | 0.00 0.02 0.02 | 0.00 0.00 | -1.35 -1.35"]}, "curves_in_HSE06": {"columns": "x | Q in u½Å | the cell's energy in eV above its own minimum, of Be_Ga(0) | of Be_Ga(-1). Brackets mark a point that the curve leaves out, as one charge's electrons are changing their state there or before it, and a dash one that wasn't obtained.", "points": ["-1.44 | -3.92 | 2.619 | 6.757", "-1.08 | -2.93 | 1.414 | 4.987", "-0.72 | -1.95 | 0.609 | 3.499", "-0.35 | -0.97 | 0.146 | 2.264", "0.00 | 0.00 | 0.000 | 1.294", "0.25 | 0.68 | 0.070 | 0.759", "0.50 | 1.36 | 0.272 | 0.354", "0.75 | 2.04 | 0.575 | 0.093", "1.00 | 2.72 | (0.852) | 0.000", "1.31 | 3.57 | (1.134) | 0.166", "1.58 | 4.31 | (1.613) | 0.630", "1.84 | 5.02 | – | 1.434", "2.10 | 5.71 | – | 2.641"]}, "host_crystal": {"primitive_cell_Å": ["0.0000 3.0398 0.0000", "-1.3888 0.0000 5.6410", "6.1283 -1.5199 0.0022"], "supercell_matrix": [[-2, -2, -1], [-4, 1, 0], [1, -1, -2]], "nearest_image_Å": 12.6, "means_over_directions_in_r²SCAN": {"optical_permittivity": 3.78, "static_permittivity": 11.0, "mean_longitudinal_optical_phonon_meV": 80}, "masses_of_one_band_and_valley_in_HSE06": {"electron": {"density_of_states": 0.27, "harmonic_mean": 0.27}, "hole": {"density_of_states": 3.7, "harmonic_mean": 3.6}}}, "notes_on_the_results": {"notes_with_values_in_HSE06_unless_they_name_another_method": ["In HSE06 and DD-r²SCAN the carrier changes its orbital on the defect between the minima. The curves keep to one orbital, so barriers beyond that change are less sure."]}, "run_times": ["HSE06 relaxation and search for lower electronic states in our DFT code, 3 runs (170 atoms): 23 to 30 s each on one H100.", "HSE06 in our DFT code: both charges' relaxations, the points of both curves, and the searches for lower electronic states (170 atoms): 203 s on one H100.", "HSE06 relaxation of the perfect supercell, and band edges in the primitive cell, in our DFT code (170 atoms): 19 s on one H200.", "HSE06 electron–phonon couplings with the band edges in our DFT code (170 atoms): 168 s on one H100.", "DD-r²SCAN in our DFT code: both charges' relaxations, the points of both curves, and the searches for lower electronic states (170 atoms): 269 s on one H100.", "DD-r²SCAN relaxation of the perfect supercell, and band edges in the primitive cell, in our DFT code (170 atoms): 17 s on one H200.", "HISS in our DFT code: both charges' relaxations, the points of both curves, and the searches for lower electronic states (170 atoms): 271 s on one H100.", "HISS relaxation of the perfect supercell, and band edges in the primitive cell, in our DFT code (170 atoms): 51 s on one H200.", "r²SCAN in our DFT code: both charges' relaxations, the points of both curves, and the searches for lower electronic states (170 atoms): 1,329 s on 32 vCPUs (Intel Xeon Platinum 8488C).", "r²SCAN relaxation of the perfect supercell, and band edges in the primitive cell, in our DFT code (170 atoms): 20 s on 32 vCPUs (AMD EPYC)."]}